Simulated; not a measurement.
{"formula": "PbF4", "space_group": "I4/mmm", "property": "one free layer's structure and bands, and the energy to peel it off the crystal", "method": {"name": "r²SCAN+rVV10, with HSE06 for the gap that is marked so", "program": "dft", "known_error": "In our tests its exfoliation energies lay within the wide scatter of measurements for three crystals and 35% under the one measurement for a fourth, the gaps of 11 monolayers were on average a fifth narrower than tunnelling spectra give on a substrate (which itself narrows them), and the ionisation energies of three dichalcogenides were within 0.15 eV of the usual values on a substrate, so that with the narrow gaps their affinities came out 0.4 to 0.6 eV too large, while wide-gap BN's ionisation energy was 1.5 eV too small. Those tests were all without HSE06."}, "notes": ["The layer's other figures leave out spin–orbit coupling.", "The shortest contact between the crystal's layers is F–F.", "The layer was relaxed with about 14 Å of vacuum between its images, keeping its symmetry, and wasn't tested for distortions or unstable vibrations. Its cell is converged to about 0.3% by its stress, with any steps made between relaxations in fixed cells.", "The space group and the ground state are the bulk crystal's, as are the sizes of the errors in the later notes, though their warnings about the method hold for the layer too.", "The remaining notes are on the crystal's structure and ground state.", "A real form can lie above another if it is made at high pressure or temperature. DFT can also misrank two forms, as r²SCAN puts rutile above anatase, and hcp Co above bcc.", "The gap of a halide in r²SCAN+rVV10 is typically 25 to 35% too narrow, by our tests."], "caution": "Some of these results are doubtful; see the notes after them.", "values": {"exfoliation_energy_meV_per_Å2": 27.6, "exfoliation_energy_meV_per_atom": 101, "layer_band_gap_eV": 3.51, "layer_gap_is_direct": false, "layer_least_direct_gap_eV": 3.67, "layer_valence_top_at": "M", "layer_conduction_bottom_at": "Γ", "layer_band_gap_hse06_eV": 4.57, "layer_band_gap_with_spin_orbit_eV": 3.51, "layer_ionisation_energy_eV": 11.05, "layer_electron_affinity_eV": 7.54, "layer_magnetic_order": "none", "layer_thickness_between_outermost_nuclei_Å": 3.9, "layer_strain_when_freed_percent": 0.9, "layer_spacing_in_the_crystal_Å": 3.86, "shortest_contact_between_layers_Å": 2.85}, "structure": {"free_layer": {"layer_group_in_its_standard_setting": "p4/mmm", "cell": {"a": 4.315, "b": 4.315, "gamma": 90.0}, "columns": ["element", "x", "y", "height_Å"], "atoms": [["Pb", 0.0, 0.0, 0.0], ["F", 0.0, 0.0, -1.951], ["F", 0.0, 0.5, 0.0], ["F", 0.5, 0.0, 0.0], ["F", 0.0, 0.0, 1.951]], "relaxed_in": "r²SCAN+rVV10"}, "bulk_crystal": {"cell": {"a": 4.276, "c": 7.72}, "sites": [["Pb", "2a", 0, 0, 0], ["F", "4c", 0, 0.5, 0], ["F", "4e", 0, 0, 0.2555]], "relaxed_in": "r²SCAN+rVV10", "starting_structure": "a measured one from the Crystallography Open Database"}}, "ground_state": {"method": "r²SCAN+rVV10", "program": "dft", "energy_above_hull_meV_per_atom": 33, "magnetic_order": "none"}, "notes_on_the_results": {"notes": ["Where the edges lie is less sure than the gap, since other valleys may come close.", "In HSE06, by the DFT code, at the same positions and without spin–orbit coupling, the layer's gap is 4.57 eV, indirect by 0.58 eV. The crystal's gap in HSE06 is 3.84 eV.", "In the DFT code's r²SCAN+rVV10, the layer's gap is 3.51 eV with spin–orbit coupling and 3.51 eV without.", "The remaining notes are on the crystal's structure and ground state.", "The crystal lies 33 meV per atom above another structure of this formula, one from OQMD in space group I4_1/amd."]}, "run_times": {"this_property": ["r²SCAN+rVV10 single point, 5 runs (5 atoms): from 6 s (36 k-points, cell with vacuum) to 8 s (252 k-points) on 4 vCPUs (AMD EPYC), summing to 34 s.", "r²SCAN+rVV10 relaxation in a fixed cell, 3 runs (5 atoms, 36 k-points, cell with vacuum, 4 steps): 8 to 10 s each on 4 vCPUs (AMD EPYC), summing to 26 s.", "r²SCAN+rVV10 single point with band energies, 4 runs (5 atoms, cell with vacuum): from 7 s (36 k-points, bands at 13 k-points) to 14 s (32 k-points, bands at 42 k-points) on 4 vCPUs (AMD EPYC), summing to 40 s.", "HSE06 single point, 2 runs (5 atoms): 7 s (128 k-points) and 10 s (18 k-points) on 16 vCPUs (AMD EPYC).", "r²SCAN+rVV10+SOC single point with band energies (5 atoms, 32 k-points, bands at 12 k-points, cell with vacuum): 9 s on 16 vCPUs (AMD EPYC).", "Together these used 14 vCPU-minutes."]}}